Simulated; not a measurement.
{"formula": "BiTa7O19", "space_group": "P-6c2", "property": "point defect", "of": {"defect": "interstitial Ta"}, "method": {"name": "HSE06 supercell at one k-point, with the atoms held where r²SCAN left them after a search in PBEsol, and corrected for its size", "program": "VASP 6.6.1, with our DFT code for the band gap and the permittivities, and pydefect 0.10.1 for the correction"}, "notes": ["Charges from +5 to +1 were calculated, in a supercell of 162 atoms whose images lie 10.8 Å apart. There, at one mean-value k-point, away from Γ, VASP relaxed 15 defect structures with PBEsol, and then, with r²SCAN, the best at each charge that the defect held. A relaxation stops, often at its first step in the second functional, once it is predicted to gain under 4 meV more in the first or 8 meV in the second, and that gain is counted. One that runs out of steps may have up to 50 meV left. The size correction (after Kumagai and Oba) uses a static permittivity of 40 to 75 by axis.", "Each charge's spin was chosen at a k-point that splits degenerate levels, and in PBEsol unless another came close there, so a higher one may be the true one. Only its likeliest places were calculated, so a lower one may have been missed. Only the nearest neighbours are listed, so longer bonds may be left out.", "In such a compound of Bi and Ta, HSE06's gap may be too wide as well as too narrow, and the levels' depths err with it.", "The remaining notes are on the crystal's structure and ground state.", "With spin–orbit coupling a gap in r²SCAN is usually too narrow, so it needn't be nearer the real one than the gap without."], "caution": "Some of these results are doubtful; see the notes after them.", "structure": {"cell": {"a": 6.226, "c": 20.055}, "sites": [["Bi", "2a", 0, 0, 0], ["Ta", "2c", "1/3", "2/3", 0], ["Ta", "12l", 0.0266, 0.3341, 0.1564], ["O", "4g", 0, 0, 0.134], ["O", "4h", "1/3", "2/3", 0.1669], ["O", "6k", 0.0437, 0.2922, 0.25], ["O", "12l", 0.0991, 0.3832, 0.0571], ["O", "12l", 0.4209, 0.0875, 0.6537]], "relaxed_in": "r²SCAN", "starting_structure": "a measured one from the Crystallography Open Database"}, "values": {"host_band_gap_eV": 4.42, "stable_charges": null, "transition_levels": [{"charges": "+5/+3", "above_valence_band_eV": 3.64, "below_conduction_band_eV": 0.77}, {"charges": "+3/+1", "above_valence_band_eV": 3.9, "below_conduction_band_eV": 0.51}, {"charges": "+1/0", "above_valence_band_eV": null, "below_conduction_band_eV": null}]}, "ground_state": {"method": "r²SCAN", "program": "our DFT code", "energy_above_hull_meV_per_atom": 0, "magnetic_order": "none"}, "notes_on_the_results": {"notes": ["VASP then ran HSE06 on six of the defect's structures and on the perfect cell, with the atoms held. Those are the states that were stable in r²SCAN or might become so, with any other spin that lay lowest in PBEsol but that neither of the two could hold, and the hybrid hasn't tested any other charge. The valence-band top is the perfect cell's highest level, moved by r²SCAN's step from its k-point to the true top, and the gap of 4.4 eV is HSE06's by our DFT code. These values leave out spin–orbit coupling, which narrows the ground state's gap by 0.31 eV.", "The study in r²SCAN has these doubts. By this method an electron also traps itself in the perfect crystal, by perhaps 0.20 eV, so no more than the rest of its depth binds it to the defect. No charge more negative than +1 was calculated. The defect may rearrange again to take more carriers, so which of those are stable isn't known. The hybrid ran only on its structures, so a level beside a charge of 0 isn't settled here either.", "As the Fermi level rises through the gap, the defect's charge seems to go from +5 to +3, then +1, then 0. (+5/+3) lies 3.64 eV above the valence-band top and 0.77 eV below the conduction-band bottom. It takes more than one electron at once (negative U), and there the charge +4 lies 0.13 eV higher. (+3/+1) lies 3.90 eV above the valence-band top and 0.51 eV below the conduction-band bottom. It takes more than one electron at once (negative U), and there the charge +2 lies 0.11 eV higher. (+1/0) isn't settled: at a charge of 0, its electron might trap itself in so polar a crystal, and no distortion that would trap it was calculated. It isn't known whether the defect can turn negative.", "Counting from the valence-band top, the study from r²SCAN's energies, in the same gap, has (+5/+4) at 3.50 eV; (+4/+3) at 3.65 eV; (+3/+1) at 3.78 eV; (+1/0) not settled. That study's energy at a charge of +4 isn't plain r²SCAN's, whose self-interaction tends to spread a carrier. The trapped electron's energy is taken from its orbital, as calculated in the same structure without that carrier. Not all of that study's levels are settled.", "At a charge of +3, it has 6 O at 2.02 to 2.20 Å. At a charge of +1, it has 6 O at 2.13 to 2.21 Å. At a charge of +5, it has 6 O at 1.93 to 2.13 Å.", "At a charge of +2, HSE06 leaves a force of 0.7 eV/Å, net of any in the perfect cell, on an atom of a localised state that misses being stable by 0.11 eV, so that state might gain up to some tenths of an eV by relaxing. With self-interaction taken out, the study in r²SCAN traps an electron 0.91 eV from the conduction-band bottom, at a charge of +4. Methods can differ by half an eV or more on such a carrier, even on one structure.", "Where Ta has a partly filled d or f shell, its levels are less sure, since its structures and spins come from semilocal functionals, and a hybrid too can misplace such a shell. At a charge of +5 the correction for the cell's size is 1.2 eV. It takes the charge as a point, and hasn't been tested here at so high a charge, so what rests on that state is less sure than usual.", "The remaining notes are on the crystal's structure and ground state.", "The ground state's band edges weren't searched for again with spin–orbit coupling, so its gap with that may be too wide.", "Without spin–orbit coupling, a wide gap in r²SCAN of an oxide of Bi is typically within about 10% of the measured edge of absorption."], "on_the_method": {"known_error": "This sort of defect wasn't checked systematically, but donors' levels deeper than 0.1 eV were 0.3 eV from measured ones on average, and anion vacancies' 0.5 eV."}}, "run_times": {"this_property": ["Our DFT code, r²SCAN single point (54 atoms, 32 k-points): 49 s on 4 vCPUs (AMD EPYC).", "Our DFT code, HSE06 single point with band energies (54 atoms, 9 k-points, bands at 1 k-point): 3.2 min on 16 vCPUs (AMD EPYC).", "Our DFT code, r²SCAN single point with band energies (54 atoms, 50 k-points, bands at 4 k-points): 45 s on 4 vCPUs (Intel Xeon 6975P-C).", "Our DFT code, r²SCAN DFPT Γ-point phonons, permittivity and Born charges with their ground state (54 atoms, 32 k-points, further k-points of its own for the field's response): 8.1 min on 16 vCPUs (AMD EPYC).", "pydefect, finite-size charge corrections, 34 runs: 2 to 8 s each on 4 vCPUs, summing to 2.0 min.", "Its runs, timed or not, include those on the perfect crystal, and the semilocal search for the defect's structures."]}}